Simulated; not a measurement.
{"series": "CHCOH* → CHCO* + H*, on the clean faces of conductors", "what_changes": "the face", "about": "These values are gathered from the members' own records, and the series may have further members that aren't given here. A pair of members is compared in the methods that have both. The methods disagree on it if two put it in opposite orders, each by more than any stated margin, and it's otherwise too close to tell if one is within that margin. Signs are counted likewise. A percentage is null where the mean size is within the margin. Agreement between methods doesn't show that they're right.", "quantities": [{"quantity": "the reaction's energy, in eV", "methods_and_checks": ["Plane-wave PAW DFT. rev-vdW-DF2 made the structures and vibrations, from starts that learned potentials proposed, and r²SCAN+rVV10, optB88-vdW and RPBE are single points on those structures. optB88-vdW is close kin to rev-vdW-DF2, so their agreement shows little, and RPBE has no dispersion, so it binds large fragments too weakly. A star marks what is adsorbed. Each fragment is alone in its cell on a clean face, where a film that grows is crowded and rough. Energies are electronic, with no zero-point energy unless they say so. Against 9 binding energies of H, O and small molecules on Ru, Rh and Ir, derived from measurements, the mean absolute error was 0.33 eV (29% of the mean size) in rev-vdW-DF2, 0.49 (43%) in r²SCAN+rVV10, 0.33 (29%) in optB88-vdW and 0.29 (25%) in RPBE. In rev-vdW-DF2, all of them were too strong. RPBE's error is mostly that of NH₃ and two alkanes, which it binds too weakly or not at all. In rev-vdW-DF2, 7 differences between them of over 0.2 eV (0.61 on average) were 25% off, and 100% had the right sign. So rev-vdW-DF2 missed our pass mark (0.2 eV and 25%, with differences under 50% off and 85% right in sign). Trends between faces are barely tested. No measured case had a halogen, a precursor or a large ligand, or was on Mo or a compound."], "members": [{"member": "Co(0001)", "rev-vdW-DF2": -0.28, "r²SCAN+rVV10": -0.31, "optB88-vdW": -0.27, "RPBE": -0.18}, {"member": "Cu(111)", "rev-vdW-DF2": -0.16, "r²SCAN+rVV10": -0.16, "optB88-vdW": -0.24, "RPBE": -0.33}, {"member": "Rh(100)", "rev-vdW-DF2": 0.13, "r²SCAN+rVV10": 0.11, "optB88-vdW": 0.12, "RPBE": 0.12}, {"member": "RuAl(110)", "rev-vdW-DF2": -0.39, "r²SCAN+rVV10": -0.5, "optB88-vdW": -0.39, "RPBE": -0.28}], "agreement": {"margin": 0.05, "all methods but RPBE": {"on_each_member's_sign": {"agree": 4, "disagree": 0}, "on_each_pair's_order": {"agree": 5, "disagree": 0, "too_close_to_tell": 1}}, "all methods": {"on_each_member's_sign": {"agree": 4, "disagree": 0}, "on_each_pair's_order": {"agree": 4, "disagree": 1, "too_close_to_tell": 1}}, "r²SCAN+rVV10 against rev-vdW-DF2": {"on_each_member's_sign": {"agree": 4, "disagree": 0}, "on_each_pair's_order": {"agree": 6, "disagree": 0}, "mean_difference": -0.04, "mean_absolute_difference_as_percent_of_the_mean_size": 16.7, "mean_absolute_difference_in_changes_between_members_as_percent_of_their_mean_size": 20.2}, "optB88-vdW against rev-vdW-DF2": {"on_each_member's_sign": {"agree": 4, "disagree": 0}, "on_each_pair's_order": {"agree": 5, "disagree": 0, "too_close_to_tell": 1}, "mean_difference": -0.02, "mean_absolute_difference_as_percent_of_the_mean_size": 10.4, "mean_absolute_difference_in_changes_between_members_as_percent_of_their_mean_size": 16.7}, "RPBE against rev-vdW-DF2": {"on_each_member's_sign": {"agree": 4, "disagree": 0}, "on_each_pair's_order": {"agree": 4, "disagree": 1, "too_close_to_tell": 1}, "mean_difference": 0.0075, "mean_absolute_difference_as_percent_of_the_mean_size": 40.6, "mean_absolute_difference_in_changes_between_members_as_percent_of_their_mean_size": 56.5}}}, {"quantity": "the barrier, as the rise from the reactants to the highest of them, the top and the products, in eV", "methods_and_checks": ["Plane-wave PAW DFT. rev-vdW-DF2 made the structures and vibrations, from starts that learned potentials proposed, and r²SCAN+rVV10, optB88-vdW and RPBE are single points on those structures. optB88-vdW is close kin to rev-vdW-DF2, so their agreement shows little, and RPBE has no dispersion, so it binds large fragments too weakly. A star marks what is adsorbed. Each fragment is alone in its cell on a clean face, where a film that grows is crowded and rough. Energies are electronic, with no zero-point energy unless they say so. Against 15 barriers of small molecules on Ru, Rh, Ir and NiAl, derived from measurements (three are those of functionals that match molecular beams, one of them RPBE), the mean absolute error was 0.41 eV (46% of the mean size) in rev-vdW-DF2, 0.50 (55%) in r²SCAN+rVV10, 0.35 (39%) in optB88-vdW and 0.16 (18%) in RPBE. On average rev-vdW-DF2 put the 7 from the gas 0.56 eV (77%) too low, the 5 splittings on the surface 0.29 eV (31%) too low and the 3 recombinations 0.28 eV (22%) too high. In rev-vdW-DF2, 29 differences between them of over 0.2 eV (0.87 on average) were 58% off, and 86% had the right sign. So rev-vdW-DF2 missed our pass mark (0.2 eV and 25%, with differences under 50% off and 85% right in sign). RPBE met it. Trends between faces are barely tested. No measured case had a halogen, a precursor or a large ligand, or was on Mo or a silicide."], "members": [{"member": "Co(0001)", "rev-vdW-DF2": 0.94, "r²SCAN+rVV10": 0.99, "optB88-vdW": 0.98, "RPBE": 1.06}, {"member": "Cu(111)", "rev-vdW-DF2": 1.32, "r²SCAN+rVV10": 1.54, "optB88-vdW": 1.24, "RPBE": 1.24}, {"member": "Rh(100)", "rev-vdW-DF2": 1.06, "r²SCAN+rVV10": 1.12, "optB88-vdW": 1.09, "RPBE": 1.14}, {"member": "RuAl(110)", "rev-vdW-DF2": 0.9, "r²SCAN+rVV10": 1.01, "optB88-vdW": 0.94, "RPBE": 0.92}], "agreement": {"margin": 0.05, "all methods but RPBE": {"on_each_member's_sign": {"agree": 4, "disagree": 0}, "on_each_pair's_order": {"agree": 5, "disagree": 0, "too_close_to_tell": 1}}, "all methods": {"on_each_member's_sign": {"agree": 4, "disagree": 0}, "on_each_pair's_order": {"agree": 5, "disagree": 0, "too_close_to_tell": 1}}, "r²SCAN+rVV10 against rev-vdW-DF2": {"on_each_member's_sign": {"agree": 4, "disagree": 0}, "on_each_pair's_order": {"agree": 5, "disagree": 0, "too_close_to_tell": 1}, "mean_difference": 0.11, "mean_absolute_difference_as_percent_of_the_mean_size": 10.4, "mean_absolute_difference_in_changes_between_members_as_percent_of_their_mean_size": 40.6}, "optB88-vdW against rev-vdW-DF2": {"on_each_member's_sign": {"agree": 4, "disagree": 0}, "on_each_pair's_order": {"agree": 5, "disagree": 0, "too_close_to_tell": 1}, "mean_difference": 0.0075, "mean_absolute_difference_as_percent_of_the_mean_size": 4.5, "mean_absolute_difference_in_changes_between_members_as_percent_of_their_mean_size": 26.8}, "RPBE against rev-vdW-DF2": {"on_each_member's_sign": {"agree": 4, "disagree": 0}, "on_each_pair's_order": {"agree": 5, "disagree": 0, "too_close_to_tell": 1}, "mean_difference": 0.035, "mean_absolute_difference_as_percent_of_the_mean_size": 7.1, "mean_absolute_difference_in_changes_between_members_as_percent_of_their_mean_size": 47.8}}}]}